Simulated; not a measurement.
{"formula": "Rb2SeBr4Cl2", "space_group": "I4/mmm", "property": "relaxed structure and formation energy", "method": {"name": "r²SCAN+rVV10", "program": "dft"}, "notes": ["A learned potential took the relaxation's first steps, and DFT finished it. No distortion of lower symmetry was looked for, except any that an order of spins or orbitals brings, so the crystal may be unstable against one.", "The hull is built from a list of measured and predicted phases of these elements, in the same method. Most of those were relaxed by a learned potential and then loosely by DFT, which in a few left the potential's cell as it was.", "The formation energy is relative to bcc Rb, trigonal Se, solid Br₂ and Cl₂ molecules.", "Our list of phases has no other structure of this formula, so none was compared.", "The gap of a halide in r²SCAN+rVV10 is typically 25 to 35% too narrow, by our tests."], "structure": {"cell": {"a": 7.32, "c": 10.201}, "sites": [["Rb", "4d", 0, 0.5, 0.25], ["Se", "2a", 0, 0, 0], ["Br", "8h", 0.2489, 0.2489, 0], ["Cl", "4e", 0, 0, 0.2369]], "relaxed_in": "r²SCAN+rVV10", "before_relaxation": {"source": "a calculated one from the Alexandria database", "space_group": "I4/mmm", "cell": {"a": 7.556, "c": 10.721}, "sites": [["Rb", "4d", 0, 0.5, 0.25], ["Se", "2a", 0, 0, 0], ["Br", "8h", 0.2439, 0.2439, 0], ["Cl", "4e", 0, 0, 0.2272]]}}, "values": {"formation_energy_eV_per_atom": -1.169, "energy_above_hull_meV_per_atom": 4, "cohesive_energy_eV_per_atom": 2.6, "band_gap_eV": 1.94, "gap_is_direct": false, "least_direct_gap_eV": 2.35, "density_g_per_cm3": 3.89, "volume_Å3_per_atom": 30.37, "magnetic_order": "none", "dimensions_of_bonding": 3, "is_polar": false, "nearest_neighbours_Å": {"Se–Cl": 2.42, "Se–Br": 2.58, "Rb–Br": 3.63}, "neighbours": {"Rb": "8 Br at 3.63 Å and 4 Cl at 3.66 Å [RbBr₈Cl₄ cuboctahedron]", "Se": "2 Cl at 2.42 Å and 4 Br at 2.58 Å [SeCl₂Br₄ octahedron]", "Br": "1 Se at 2.58 Å and 4 Rb at 3.63 Å", "Cl": "1 Se at 2.42 Å and 4 Rb at 3.66 Å"}, "lowest_mixture_of_other_formulas": [{"formula": "Rb2SeBr6", "space_group": "Fm-3m", "share_of_atoms": 0.667, "formation_energy_eV_per_atom": -1.057, "structure_is_by_analogy": true}, {"formula": "Rb2SeCl6", "space_group": "Fm-3m", "share_of_atoms": 0.333, "formation_energy_eV_per_atom": -1.407, "structure_is_from": "the Materials Project"}], "energy_above_that_mixture_meV_per_atom": 4}, "notes_on_the_results": {"notes": ["The relaxed crystal is itself among the listed phases, one from Alexandria.", "No moments survive from a start with parallel spins.", "The band gap is indirect, from Γ to the zone-boundary point k = (0.5, 0, 0.5). The least direct gap lies at the zone-boundary point k = (0.5, 0, 0.5). Here k is in the reciprocal axes of the conventional cell."], "on_the_method": {"known_error": "On compounds with a large volume per atom in our tests, it missed measured formation enthalpies by 0.06 eV per atom and volumes by 1.7% on average. Its competing phases and elements may have used any of our builds. Put on one zero, their energies agreed within 0.13 meV per atom in nine of ten, but about one magnetic run in fifty ended in another state."}}, "run_times": {"relaxation_and_ground_state": ["The learned potential PET-MAD, first guess at the structure, which DFT may not use (9 atoms): 13 s on 4 vCPUs (AMD EPYC).", "r²SCAN+rVV10 single point, 2 runs (9 atoms): 12 s (3×3×3 k-mesh, spin-polarised) and 15 s (5×5×5 k-mesh) on 4 vCPUs (Intel Xeon).", "r²SCAN+rVV10 relaxation (9 atoms, 3×3×3 k-mesh, 6 steps): 9 s on 4 vCPUs (Intel Xeon).", "r²SCAN+rVV10 single point with band energies, 4 runs (9 atoms, 75 k-points): from 7 s (bands at 10 k-points) to 14 s (bands at 19 k-points) on 4 vCPUs (Intel Xeon), summing to 40 s.", "Together these used 5.9 vCPU-minutes."]}}